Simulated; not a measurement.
{"formula": "GaTiF6", "space_group": "P-1", "property": "relaxed structure and formation energy", "method": {"name": "r²SCAN+U (U = 1.4 eV on Ti)", "program": "dft", "known_error": "On oxides and halides with a U in our tests, it missed measured formation enthalpies by 0.03 eV per atom and volumes by 1% on average. Its competing phases and elements may have used one too. Put on one zero, their energies agreed within 0.13 meV per atom in nine of ten, but about one magnetic run in fifty ended in another state."}, "notes": ["A learned potential took the relaxation's first steps, and DFT finished it. No distortion of lower symmetry was looked for, except any that an order of spins or orbitals brings, so the crystal may be unstable against one.", "The hull is built from a list of measured and predicted phases of these elements, in the same method. Most of those were relaxed by a learned potential and then loosely by DFT, which in a few left the potential's cell as it was.", "The energies of the metals with a U, and of O₂, F₂ and Cl₂, each have a shift that is fitted to measured formation enthalpies.", "In our tests on fluorides of Cr and Co, the method favoured the metal's higher valence by about 0.2 eV per metal atom, which bears on the energy above the hull.", "A label such as F1 counts that element's sites, in the structure's order.", "The formation energy is relative to α-Ga, Ti's fitted energy and F₂'s fitted energy.", "Our list of phases has no other structure of this formula, so none was compared.", "In our tests on five chlorides and bromides, the gap in r²SCAN with a U was up to 1.5 eV too narrow. We have tested no fluoride, whose gap may be several eV too narrow.", "r²SCAN+U can choose the wrong magnetic order, or give one to a crystal that really has none.", "A U can give moments to a compound with one d electron that really has none, as it does the metal SrVO₃, and VO₂, whose ions really pair.", "With a U, an order of the d orbitals can distort a crystal far more than it really does."], "caution": "Some of these results are doubtful; see the notes after them.", "structure": {"cell": {"a": 5.009, "b": 5.07, "c": 5.35, "alpha": 62.83, "beta": 62.18, "gamma": 60.85}, "sites": [["Ga", "1a", 0, 0, 0], ["Ti", "1h", 0.5, 0.5, 0.5], ["F", "2i", 0.1222, 0.7536, 0.7632], ["F", "2i", 0.2505, 0.6492, 0.2404], ["F", "2i", 0.3593, 0.1285, 0.7508]], "relaxed_in": "r²SCAN+U (U = 1.4 eV on Ti)", "before_relaxation": {"source": "a calculated one, made by putting other elements into a structure from the Materials Project or the Crystallography Open Database and relaxing it with the learned potential PET-OMat", "space_group": "R-3", "cell": {"a": 5.274, "c": 13.533}, "sites": [["Ga", "3a", 0, 0, 0], ["Ti", "3b", 0, 0, 0.5], ["F", "18f", 0.0066, 0.41, 0.7484]]}}, "values": {"formation_energy_eV_per_atom": -3.301, "energy_above_hull_meV_per_atom": 0, "band_gap_eV": 1.96, "gap_is_direct": false, "least_direct_gap_eV": 1.99, "density_g_per_cm3": 3.84, "volume_Å3_per_atom": 12.53, "magnetic_order": "ferromagnetic", "kind_of_order_is_decided_in_this_method": false, "net_moment_μB_per_formula_unit": 1.0, "dimensions_of_bonding": 3, "is_polar": false, "nearest_neighbours_Å": {"Ga–F": 1.88, "Ti–F": 1.95}, "neighbours": {"Ga": "6 F (4 at 1.88 and 2 at 1.91 Å) [GaF₆ octahedron]", "Ti": "6 F (2 at 1.95, 2 at 1.99 and 2 at 2.00 Å) [TiF₆ octahedron]", "F1": "1 Ga at 1.88 Å and 1 Ti at 2.00 Å (Ga–F–Ti 144°)", "F2": "1 Ga at 1.91 Å and 1 Ti at 1.95 Å (Ga–F–Ti 148°)", "F3": "1 Ga at 1.88 Å and 1 Ti at 1.99 Å (Ga–F–Ti 144°)"}, "shortest_distances_of_other_pairs_Å": {"Ga–Ti": 3.69}, "lowest_mixture_of_other_formulas": [{"formula": "GaF3", "space_group": "R-3c", "share_of_atoms": 0.5, "formation_energy_eV_per_atom": -2.918, "structure_is_from": "the Materials Project"}, {"formula": "TiF3", "space_group": "C2/c", "share_of_atoms": 0.5, "formation_energy_eV_per_atom": -3.682, "structure_is_from": "the Materials Project"}], "energy_above_that_mixture_meV_per_atom": 0}, "notes_on_the_results": {"notes": ["Another state ties with parallel spins, which are shown by convention.", "The lowest orders that were compared lie within 1 meV per magnetic atom of each other, so in this method the crystal would order only below about 10 K, if at all, unless other pairs of spins couple more strongly.", "The crystal's relaxation began in space group R-3 with 8 atoms in the primitive cell, and didn't keep that symmetry.", "Through its 6 F, Ga shares corners with 6 Ti. Through its 6 F, Ti shares corners with 6 Ga.", "The magnetic order is undecided, since the lowest states are too close to rank with confidence.", "The gap depends on the order: in r²SCAN+U and on the same k-points, another state, with opposed spins and no net moment, has a gap that is 0.10 eV wider.", "Occupations of the d shells' natural orbitals, out of 1 for each spin, with U = 1.4 eV on Ti: Ti, majority 0.99, 0.18, 0.16, 0.09 × 2 and minority 0.17, 0.16, 0.08 × 2, 0.06.", "The electrons with a U may settle in several states, and this is the lowest that a search found in this cell. The orbitals with a U have less symmetry than the starting structure, and the atoms were free to follow.", "The band gap is indirect, from a point near k = (0.22, 0.06, 0.42) to the zone-boundary point k = (0.5, 0.5, 0). Both edges of the gap belong to the majority spin. The least direct gap within one spin lies at the zone-boundary point k = (0.5, 0, 0.5). Here k is in the reciprocal axes of the conventional cell."]}, "run_times": {"relaxation_and_ground_state": ["The learned potential PET-MAD, first guess at the structure, which DFT may not use (8 atoms): 14 s on 4 vCPUs (AMD EPYC).", "r²SCAN+U single point (8 atoms, 98 k-points, spin-polarised): 11 s on 4 vCPUs (AMD EPYC).", "r²SCAN+U search for the lowest filling of the orbitals, 3 runs (8 atoms, 3×3×3 k-mesh, spin-polarised, light settings): 11 to 78 s each on 4 vCPUs (AMD EPYC), summing to 2.0 min.", "r²SCAN+U single point, 21 runs: from 7 s (8 atoms, 60 k-points, light settings) to 22 s (8 atoms, 98 k-points, spin-polarised) on 4 vCPUs (AMD EPYC), summing to 5.0 min.", "r²SCAN+U single point (16 atoms, 192 k-points, spin-polarised): 20 s on 16 vCPUs (AMD EPYC).", "r²SCAN+U relaxation (8 atoms, 98 k-points, spin-polarised, 7 steps): 40 s on 4 vCPUs (AMD EPYC).", "r²SCAN+U relaxation, 4 runs (8 atoms, spin-polarised): from 20 s (384 k-points, 2 steps) to 46 s (90 k-points, 15 steps) on 16 vCPUs (AMD EPYC), summing to 2.3 min.", "r²SCAN+U single point with band energies, 2 runs (8 atoms, 384 k-points, spin-polarised): 15 s (bands at 29 k-points) and 26 s (bands at 262 k-points) on 16 vCPUs (AMD EPYC).", "Together these used 86 vCPU-minutes."]}}